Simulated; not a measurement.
{"formula": "RhTeI", "space_group": "C2/m", "property": "spin–orbit splittings at the band edges", "method": {"name": "r²SCAN with spin–orbit coupling", "program": "dft", "known_error": "In our tests on 11 semiconductors with no atom heavier than tellurium, r²SCAN's split-off energies were typically 5% under the measured ones (in Carrier and Wei, arXiv:cond-mat/0403409), while its gaps are usually too narrow, and its spin splittings have had only one test against measurement (Sakano et al., arXiv:1205.3005)."}, "notes": ["The bands, and so the gap, were made self-consistent with spin–orbit coupling, with no atom moved.", "The crystal has an inversion, which with time reversal keeps every level twofold, so no band's spins are split.", "Coordinates of k are in the reciprocal axes of the conventional cell.", "The remaining notes are on the crystal's structure and ground state.", "With spin–orbit coupling a gap in r²SCAN+rVV10 is usually too narrow, so it needn't be nearer the real one than the gap without."], "caution": "Some of these results are doubtful; see the notes after them.", "values": {"r²SCAN_gap_without_the_coupling_eV": 0.67, "r²SCAN_gap_with_the_coupling_eV": 0.5, "valence_top_at": "Γ", "conduction_bottom_at": "near k = (0.43, 0.25, 0.3)", "valence_spin_splitting_meV": 0, "valence_spin_splitting_coefficient_α_eV_Å": 0, "conduction_spin_splitting_meV": 0, "conduction_spin_splitting_coefficient_α_eV_Å": 0}, "structure": {"cell": {"a": 14.198, "b": 3.867, "c": 6.964, "beta": 118.83}, "sites": [["Rh", "4i", 0.2505, 0, 0.2439], ["Te", "4i", 0.3549, 0, 0.0244], ["I", "4i", 0.1252, 0, 0.4522]], "relaxed_in": "r²SCAN+rVV10", "starting_structure": "a calculated one, made by putting other elements into a structure from the Materials Project or the Crystallography Open Database and relaxing it with the learned potential PET-OMat"}, "ground_state": {"method": "r²SCAN+rVV10", "program": "dft", "energy_above_hull_meV_per_atom": 8, "magnetic_order": "none"}, "notes_on_the_results": {"notes": ["In so narrow a gap the coupling may have inverted the bands, which this calculation doesn't check.", "Without the coupling, neither edge is a threefold level that lies clear of the other bands, so no split-off energy is given.", "The remaining notes are on the crystal's structure and ground state.", "The crystal lies 8 meV per atom above another structure of this formula, one from our own calculations in space group F-43m.", "In our tests on compounds of Rh, Ir, Pd, Pt or Au with oxygen or a halogen, so narrow a gap in r²SCAN+rVV10 was typically 45 to 65% narrower than HSE06's, which may itself be too wide."]}, "run_times": {"this_property": ["r²SCAN single point, 2 runs (6 atoms): 8 s (60 k-points) and 10 s (240 k-points) on 4 vCPUs (AMD EPYC).", "r²SCAN single point with band energies (6 atoms, 135 k-points, bands at 215 k-points): 7 s on 16 vCPUs (AMD EPYC).", "r²SCAN single point with band energies (6 atoms, 135 k-points, bands at 39 k-points): 12 s on 4 vCPUs (AMD EPYC).", "r²SCAN+SOC single point with band energies (6 atoms, 96 k-points, with a search for the band edges over many further k-points): 11 s on 16 vCPUs (AMD EPYC).", "Together these used 6.8 vCPU-minutes."]}}